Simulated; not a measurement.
{"material": "amorphous Ge₂₀Si₁₆Sb₇Se₅₇", "family": "infrared chalcogenide glasses", "design": {"base": "Se", "second": "Sb", "second_percent": 7, "third": "Si", "third_percent": 16, "fourth": "Ge", "fourth_percent": 20}, "nominal_atomic_percent": {"Ge": 20.0, "Sb": 7.0, "Se": 57.0, "Si": 16.0}, "method": "One cell of this glass, which learned potentials quenched from the melt and DFT then relaxed. One cell's values scatter about the glass's. The melts were cooled under a load, which was chosen to bring six trial glasses near their measured densities. So fast a quench leaves more disorder than a real glass has, and the composition may really crystallise or unmix. VASP then calculated the cells in r²SCAN+rVV10 at one k-point, without spin. A cell counts as relaxed if no force is over 0.15 eV/Å. A learned potential proposes how the ions follow a strain or a field, and directions in which it slides are pinned. That can leave one cell's modulus a fifth too high. The moduli are Voigt's averages, an upper bound. Neighbours are counted within 0.4 Å of the sum of their covalent radii but not across four-membered rings, and their means are over the atoms. The mean bond length averages each kind of bond's median. The formation energy is from the elements' crystals and molecules, whose runs had their own cutoff and k-meshes, with no correction. The electrons' responses are plain r²SCAN's. The spectrum is of independent electrons on a finer mesh, with the empty bands raised by HSE06's shift. Tauc's line is fitted where α is 100,000 to 400,000 per cm. The index is at 1550 nm, from that spectrum alone. The index leaves out the defects' absorption, below the Tauc gap or under 0.25 eV in r²SCAN. A nearly gapless cell's index can be a fifth from the others'.", "check_against_measurements": {"summary": "Against measurements on chalcogenide films and glasses, this method's mean error, and its root-mean-square error in a change, were: density 3% low and 4% (32 cases, and 1 with no value); Young's modulus 14% low and 20% (32 cases); index 7% high and 11% (18 cases); dielectric constant κ 4% high and 24% (8 cases, and 2 with no value); Tauc gap 22% low and 29% (27 cases). Over amorphous materials of all sorts, they were 1% high and 2% for 50 bond lengths, and 1% high and 13% for 53 coordination numbers. Between like materials the Tauc gap did no better than predicting no change. There were too few cases to judge dielectric constant κ. No formation energy or thermal conductivity was compared.", "properties": {"density": {"bar": "met", "least_change_taken_as_resolved": "10%"}, "Young's modulus": {"bar": "missed, with an error in a change of 20%, against a bar of 13% and 44% for predicting no change", "least_change_taken_as_resolved": "22%"}, "refractive index": {"bar": "missed, with an error in a change of 11%, against a bar of 3.5% and 22% for predicting no change", "least_change_taken_as_resolved": "13%"}, "mean bond length": {"bar": "missed, with an error in a change of 2.7% among films, against a bar of 2% and 22% for predicting no change", "least_change_taken_as_resolved": "4%"}, "mean coordination number": {"bar": "missed, with an error in a change of 13% (15% among films), against a bar of 10% and 69% for predicting no change", "least_change_taken_as_resolved": "17%"}}, "failed": {"Tauc gap, between like materials": "an error in a change of 29%, against a bar of 9% and 24% for predicting no change"}}, "atoms_in_the_cell": {"Ge": 20, "Sb": 8, "Se": 58, "Si": 16}, "density_g_per_cm3": 4.255, "youngs_modulus_gpa": 21.154, "mean_coordination": 2.725, "mean_bond_length_angstrom": 2.443, "formation_energy_ev_per_atom": -0.241, "static_dielectric_constant": 14.041, "refractive_index": 2.812, "tauc_gap_ev": 1.601, "bulk_modulus_gpa": 17.014, "shear_modulus_gpa": 8.182, "electronic_dielectric_constant": 7.614, "hse06_gap_between_levels_at_gamma_ev": 1.057, "failures": [], "structure_from_the_learned_potential": {"cubic_cell_side_angstrom": 14.226, "positions_angstrom": {"Ge": [[11.679, 10.88, 5.119], [11.415, 10.946, 11.475], [10.379, 3.652, 8.063], [5.099, 5.354, 13.028], [7.062, 9.015, 4.218], [4.245, 13.601, 8.679], [2.427, 0.56, 10.123], [5.138, 1.728, 0.052], [4.136, 12.584, 4.41], [6.004, 10.319, 8.817], [10.066, 8.841, 5.075], [8.732, 13.06, 9.382], [11.465, 11.251, 7.943], [2.358, 4.911, 6.773], [13.134, 5.846, 5.908], [6.543, 12.733, 8.152], [1.341, 10.204, 2.685], [3.283, 1.281, 12.607], [11.072, 7.052, 6.596], [6.505, 9.658, 12.323]], "Sb": [[14.054, 2.59, 8.187], [4.344, 0.44, 6.142], [6.677, 4.828, 6.61], [13.459, 3.683, 4.399], [7.889, 3.099, 10.873], [8.304, 3.998, 2.942], [2.688, 9.239, 13.096], [11.885, 2.19, 6.302]], "Se": [[0.144, 5.5, 7.958], [13.28, 11.116, 9.692], [9.102, 0.152, 11.391], [9.009, 7.826, 3.23], [4.161, 10.326, 5.255], [11.539, 8.324, 11.031], [1.446, 0.928, 0.066], [0.44, 14.082, 8.201], [13.191, 3.233, 0.143], [3.876, 12.561, 14.111], [10.145, 12.839, 4.955], [10.775, 14.032, 8.293], [2.064, 8.252, 7.506], [12.542, 11.325, 2.839], [4.748, 8.306, 11.548], [10.282, 5.653, 13.483], [8.231, 1.367, 3.289], [10.902, 9.373, 0.236], [5.7, 6.63, 1.891], [6.145, 5.189, 10.499], [8.932, 4.615, 5.371], [12.478, 8.621, 7.947], [6.581, 3.546, 14.089], [5.351, 3.791, 4.539], [9.865, 5.996, 8.42], [13.218, 6.747, 1.425], [11.412, 3.057, 10.241], [1.124, 8.682, 11.016], [6.418, 11.611, 11.017], [0.596, 11.156, 6.24], [2.397, 6.822, 14.117], [9.59, 10.782, 9.684], [12.509, 0.716, 2.581], [9.869, 2.012, 14.179], [10.941, 4.264, 2.737], [8.221, 9.622, 6.35], [5.705, 7.186, 5.625], [8.1, 7.842, 12.054], [1.688, 12.742, 11.363], [13.845, 7.833, 4.653], [3.669, 3.236, 8.245], [5.78, 1.6, 10.672], [6.918, 10.279, 0.384], [6.856, 13.998, 6.153], [6.231, 12.357, 3.13], [4.371, 1.305, 2.311], [0.314, 10.338, 0.325], [12.749, 0.092, 11.677], [6.91, 14.131, 14.067], [3.137, 3.849, 12.045], [1.99, 12.819, 3.089], [9.666, 12.738, 1.239], [13.753, 5.606, 12.034], [1.3, 2.718, 5.94], [3.497, 11.216, 8.897], [3.651, 9.63, 1.863], [2.644, 6.254, 3.553], [8.232, 2.577, 8.334]], "Si": [[4.573, 3.522, 10.281], [12.537, 5.369, 13.938], [8.687, 0.55, 1.24], [0.086, 8.946, 6.561], [2.662, 10.375, 6.939], [13.097, 8.596, 0.083], [14.077, 13.193, 10.206], [13.58, 7.861, 12.12], [4.867, 5.929, 3.915], [2.902, 14.077, 1.361], [3.522, 7.389, 1.762], [5.884, 12.242, 0.901], [11.144, 13.08, 2.96], [11.515, 2.457, 1.474], [11.044, 0.806, 10.338], [10.205, 7.869, 12.907]]}}, "structure_relaxed_by_dft": {"cubic_cell_side_angstrom": 14.276, "positions_angstrom": {"Ge": [[11.986, 11.081, 5.159], [11.486, 10.972, 11.543], [10.565, 3.688, 8.109], [5.018, 5.458, 13.033], [7.339, 9.047, 4.444], [4.26, 13.619, 8.687], [2.468, 0.569, 10.121], [4.959, 1.731, 0.124], [3.919, 12.151, 4.302], [6.106, 10.359, 8.928], [10.394, 9.001, 5.178], [8.692, 13.109, 9.52], [11.469, 11.286, 8.027], [2.471, 4.746, 6.703], [13.376, 5.853, 5.905], [6.542, 12.763, 8.155], [0.976, 10.559, 2.62], [3.28, 1.376, 12.534], [11.348, 7.09, 6.583], [6.515, 9.813, 12.432]], "Sb": [[14.192, 2.43, 8.122], [4.335, 0.106, 6.043], [6.573, 4.575, 6.512], [13.579, 3.659, 4.407], [8.0, 3.145, 10.858], [8.297, 4.01, 2.961], [2.674, 9.264, 13.212], [11.926, 2.231, 6.295]], "Se": [[0.354, 5.439, 7.918], [13.34, 11.141, 9.719], [9.183, 0.227, 11.485], [9.3, 8.105, 3.276], [4.827, 10.314, 5.777], [11.549, 8.359, 11.014], [1.371, 1.042, 14.007], [0.203, 14.012, 8.072], [13.08, 3.25, 0.127], [3.783, 12.575, 14.162], [10.238, 12.892, 4.983], [10.798, 13.994, 8.345], [2.262, 8.146, 7.594], [12.316, 11.264, 2.679], [4.75, 8.487, 11.595], [10.254, 5.7, 13.503], [8.18, 1.388, 3.368], [10.842, 9.418, 0.156], [5.757, 7.025, 2.071], [6.221, 5.215, 10.436], [8.918, 4.632, 5.384], [12.755, 8.614, 7.975], [6.223, 3.7, 0.127], [5.432, 3.785, 4.241], [10.128, 6.013, 8.413], [13.199, 6.819, 1.398], [11.626, 3.0, 10.227], [1.117, 8.683, 11.108], [6.49, 11.76, 11.14], [1.032, 11.094, 6.247], [2.491, 6.846, 0.013], [9.601, 10.821, 9.807], [12.439, 0.703, 2.466], [9.668, 2.173, 0.049], [10.978, 4.296, 2.834], [8.527, 9.486, 6.589], [5.732, 7.012, 5.845], [8.016, 7.894, 12.168], [1.722, 12.779, 11.324], [14.1, 7.874, 4.677], [3.686, 3.104, 8.296], [5.889, 1.631, 10.713], [6.812, 10.387, 0.45], [6.939, 14.023, 6.209], [6.232, 12.449, 3.186], [4.04, 1.205, 2.276], [0.18, 10.4, 0.155], [12.824, 0.05, 11.698], [6.785, 14.254, 14.14], [3.165, 3.914, 11.995], [1.177, 13.111, 2.655], [9.55, 12.862, 1.225], [13.764, 5.61, 12.101], [1.37, 2.556, 5.852], [3.639, 11.167, 9.124], [3.421, 9.819, 2.05], [2.715, 6.268, 3.631], [8.435, 2.587, 8.358]], "Si": [[4.672, 3.546, 10.263], [12.494, 5.407, 13.986], [8.551, 0.607, 1.288], [0.347, 8.933, 6.609], [3.029, 10.252, 7.093], [13.047, 8.646, 0.023], [14.143, 13.237, 10.183], [13.575, 7.865, 12.136], [4.943, 6.008, 3.955], [2.571, 14.077, 1.204], [3.507, 7.582, 1.918], [5.778, 12.354, 1.006], [11.068, 13.125, 2.909], [11.406, 2.506, 1.5], [11.12, 0.762, 10.363], [10.161, 7.91, 12.887]]}}, "run_times": ["melt and quench on a learned NEP in LAMMPS, and an anneal on PET-MAD-S 1.6, 6 runs (98 to 102 atoms): 782 to 942 s each on 4 vCPUs (AMD EPYC, Intel Xeon).", "r²SCAN+rVV10 relaxation in VASP, 6 runs (98 to 102 atoms): 578 to 3,974 s each on 16 vCPUs (AMD EPYC).", "r²SCAN response to a field in VASP, 3 runs (98 to 102 atoms): 1,705 to 3,744 s each on 16 vCPUs (AMD EPYC).", "r²SCAN+rVV10 force constants in VASP, 3 runs (98 to 102 atoms): 400 to 627 s each on 16 vCPUs (AMD EPYC, Intel Xeon).", "r²SCAN+rVV10 elastic constants in VASP, 6 runs (98 to 102 atoms): 632 to 1,407 s each on 16 vCPUs (AMD EPYC, Intel Xeon).", "HSE06 levels in VASP, 4 runs (98 to 102 atoms): 163 to 560 s each on 16 vCPUs (AMD EPYC, Intel Xeon).", "r²SCAN optical spectrum in VASP, 4 runs (98 to 102 atoms): 405 to 842 s each on 16 vCPUs (AMD EPYC, Intel Xeon).", "r²SCAN response to a field in VASP, with no result: 181 s on 16 vCPUs (AMD EPYC)."]}